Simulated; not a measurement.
{"formula": "ZrTi12Sn3", "space_group": "Pmmm", "property": "orbital make-up of the electronic states", "method": {"name": "r²SCAN, with Löwdin's projections of the states", "program": "our DFT code", "known_error": "In our tests on 61 crystals, our DFT code and VASP agreed within 0.05 eV on a centre and 1 point on a share nine times in ten, but another choice of orbitals often changes a share by 10 to 60% of itself, and typically moves a centre by 0.1 eV, or by 0.3 for an early metal's d and 0.7 for a metal's p."}, "notes": ["Our DFT code projects the states on free atoms' orbitals, made orthogonal by Löwdin's method, and our own script averages over energy, so counts and shares are approximate.", "A shell's centre is the mean energy of the middle 80% of its filled states, over all its element's atoms, and its marks are the means around their 10% and 90% points. Its count includes its share of the bonds, so a formally empty shell has one too.", "Energies are from the Fermi level, and states are counted down to −17 eV. A shell may have gaps between its marks, so its centre is a mean and needn't be a level. Weight in a distant band can pull a mark far out, and the centre too.", "Densities of states are of both spins, and are converged to about 5%, except beside narrow peaks and in dips. Those at the Fermi level are averaged over about 0.1 eV, so beside a steep edge they take in its tail.", "The rest of the states lies in shells that aren't named, such as most elements' outer s, or in no orbital, as between the atoms. Most metals' empty p shells aren't projected on, so their neighbours' counts and shares take in part of that weight.", "These states are calculated without spin–orbit coupling, which would split Sn 5p.", "The remaining notes are on the crystal's structure and ground state.", "r²SCAN can give a metal moments that are too large, or that the real one lacks, and can choose the wrong order."], "caution": "The crystal's structure or ground state is in some doubt; see the notes after the results.", "structure": {"cell": {"a": 5.294, "b": 5.297, "c": 10.458}, "sites": [["Zr", "1a", 0, 0, 0], ["Ti", "2k", 0.2522, 0.5, 0], ["Ti", "2l", 0.2471, 0.5, 0.5], ["Ti", "2s", 0.5, 0, 0.1317], ["Ti", "2s", 0.5, 0, 0.3773], ["Ti", "4u", 0, 0.2569, 0.2467], ["Sn", "1c", 0, 0, 0.5], ["Sn", "2t", 0.5, 0.5, 0.2533]], "relaxed_in": "r²SCAN", "starting_structure": "a calculated one from the Alexandria database"}, "values": {"filled_shells": {"Zr 4d": {"electrons_per_atom": 3.4, "centre_eV": -1.24, "lower_mark_eV": -2.6, "upper_mark_eV": -0.3}, "Ti 3d": {"electrons_per_atom": 2.9, "centre_eV": -1.23, "lower_mark_eV": -3.1, "upper_mark_eV": -0.3}, "Sn 5s": {"electrons_per_atom": 1.4, "centre_eV": -8.32, "lower_mark_eV": -8.9, "upper_mark_eV": -5.8}, "Sn 5p": {"electrons_per_atom": 3.4, "centre_eV": -3.08, "lower_mark_eV": -4.6, "upper_mark_eV": -1.3}}, "states_at_the_fermi_level_per_eV_per_atom": 0.97, "mean_states_per_eV_per_atom_in_ranges_from_the_fermi_level": {"−1.5 to 0 eV": 1.26, "−0.3 to 0 eV": 1.1, "0 to 0.3 eV": 1.15, "0 to 1.5 eV": 1.07}, "shares_at_the_fermi_level_percent": {"Ti 3d": 82, "Zr 4d": 5, "Sn 5p": 3, "the rest": 10}, "states_at_the_fermi_level_per_eV_per_atom_of_its_element": {"Zr 4d": 0.82, "Ti 3d": 1.06, "Sn 5s": 0.019, "Sn 5p": 0.14}}, "ground_state": {"method": "r²SCAN", "program": "our DFT code", "energy_above_hull_meV_per_atom": 69, "magnetic_order": "antiferromagnetic", "kind_of_order_is_decided_in_this_method": false}, "notes_on_the_results": {"notes": ["Within 1.5 eV of the Fermi level the density of states, per eV and atom and averaged over about 0.1 eV, is highest (1.47) at −1.25 eV. Within 1.5 eV of the Fermi level it is lowest (0.86) at +1.15 eV.", "The remaining notes are on the crystal's structure and ground state.", "The magnetic order is undecided, since the lowest states are too close to rank with confidence."]}, "run_times": {"this_property": ["Our DFT code, r²SCAN single point with density of states (32 atoms, 147 k-points, 676-point k-mesh for the density of states, spin-polarised): 3.7 min on 16 vCPUs (AMD EPYC)."]}}